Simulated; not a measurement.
{"formula": "GdHfF7", "space_group": "P2_1", "property": "Mössbauer parameters", "of": {"nucleus": "155Gd"}, "method": {"name": "r²SCAN", "program": "dft", "known_error": "In our tests its isomer shifts missed 17 measured ones by 0.02 mm/s on average, of a range of 0.7."}, "notes": ["The parameters are for atoms at rest. Velocities are for the γ ray of 86.5 keV. The coupling is eQVzz, for the ground level's tabulated quadrupole moment Q of +1270 mb (Stone, IAEA, INDC(NDS)-0833, 2021).", "The isomer shift is against a source in SmPd₃, from the density at the nucleus by a straight line that is fitted to the measured shifts of 17 sites. Thirteen of those sites are in closely related silicides, and none is in an oxide. In our tests on three metals, Vzz was 0.4 to 1.6 times the measured one.", "Spin–orbit coupling is left out, which can move the gradients at and beside Gd and Hf. In our tests it moved some heavy elements' by next to nothing, and Bi's in Bi₂Se₃ by over half.", "The gradients are those of the magnetic state, whose order, uneven filling of the orbitals or slight distortion can give a site a gradient or an asymmetry that the structure's symmetry forbids.", "The remaining notes are on the crystal's structure and ground state.", "The gap of a halide in r²SCAN is typically 25 to 35% too narrow, by our tests.", "With spin–orbit coupling a gap in r²SCAN is usually too narrow, so it needn't be nearer the real one than the gap without.", "r²SCAN can choose the wrong magnetic order, or give one to a crystal that really has none."], "caution": "The crystal's structure or ground state is in some doubt; see the notes after the results.", "structure": {"cell": {"a": 6.111, "b": 5.781, "c": 8.279, "beta": 102.78}, "sites": [["Gd", "2a", 0.155, 0, 0.1873], ["Hf", "2a", 0.3132, 0.991, 0.725], ["F", "2a", 0.0667, 0.2232, 0.7102], ["F", "2a", 0.0498, 0.3068, 0.0231], ["F", "2a", 0.1016, 0.7219, 0.7089], ["F", "2a", 0.2646, 0.9981, 0.4786], ["F", "2a", 0.3598, 0.9864, 0.9717], ["F", "2a", 0.4462, 0.2533, 0.2673], ["F", "2a", 0.4418, 0.7286, 0.2554]], "relaxed_in": "r²SCAN", "starting_structure": "a calculated one from the Materials Project"}, "values": {"sites": {"Gd": {"isomer_shift_mm_per_s": 0.63, "quadrupole_coupling_mm_per_s": 3.64, "Vzz_1e21_V_per_m2": 8.27, "asymmetry": 0.78, "Vzz_axis": "at 88° to its shortest bond (to F)"}}}, "ground_state": {"method": "r²SCAN", "program": "dft", "energy_above_hull_meV_per_atom": 17, "magnetic_order": "antiferromagnetic", "kind_of_order_is_decided_in_this_method": false}, "notes_on_the_results": {"notes": ["No hyperfine field is given, since in our tests at Eu and Gd its contact part was 3 to 8 times the whole measured field.", "The remaining notes are on the crystal's structure and ground state.", "The magnetic order is undecided, since the lowest states are too close to rank with confidence.", "The gap depends on the order: in r²SCAN and on the same k-points, another state, with a net moment of 7.0 μB per formula unit, has a gap that is 0.09 eV narrower."]}, "run_times": {"this_property": ["r²SCAN single point with electric field gradients (18 atoms, 150 k-points, spin-polarised): 1.9 min on 16 vCPUs (Intel Xeon)."]}}